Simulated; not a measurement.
{"property": "formation energy and charge levels of a defect in a 2D semiconductor or insulator", "host": "monolayer WSe₂ (2H) under 4% biaxial tension", "formula": "WSe2", "defect": "S on a site of Se", "symbol": "S_Se", "series": ["Atoms on a site of Se, in monolayer WSe₂ under 4% biaxial tension, with what is put in changing", "S_Se in monolayer WSe₂, with the biaxial strain changing"], "method": "Plane-wave PAW DFT in our DFT code, on a free-standing monolayer that repeats only in its plane, with no symmetry and no vibrations. r²SCAN+rVV10 made 47 rough relaxations in a cell of 48 sites at one k-point, from different sites, remade bonds, random moves and net spins, and from the lowest neutral shapes among 120 relaxations in a learned potential. The search had no starts from the learned potential PET-MAD. In 3,051 other cases its starts gave a neutral form over 0.1 eV (4% of a typical gap) below the other first starts' in 1.0%, and such a form of another defect in 2.4%. That test covered only neutral states. r²SCAN+rVV10 relaxed the lowest few at each charge in the main cell of 108 sites at Γ, and HSE06, which has no dispersion here, relaxed the lowest few of those, and each charge's shape at the next. r²SCAN+rVV10 also tried HSE06's lowest. rev-vdW-DF2 relaxed only r²SCAN+rVV10's lowest, or failing that HSE06's. Each of these three functionals has its own lattice, which is strained and held. Forces were brought under 0.025 eV/Å. The charges from −2 to +2 were tried. The screened hybrid is a single point on HSE06's structure. It is r²SCAN with a share of exact exchange that follows the sheet's calculated screening, from 6% at short range to 100% at long range. Spin–orbit coupling is only in the values that name it, which are single points with any moment along the normal. Each listed charge's lowest state in the main cell was tested by our DFT code's search for lower electronic states. A charged cell is corrected to a lone defect by our own form of the dielectric-slab correction (after Komsa and others, Phys. Rev. X 4, 031044), with r²SCAN+rVV10's static polarisabilities and the far atoms' potentials.", "lab_check_and_known_error": "This kind missed its lab check for levels, sites and ionisation energies, and passed it for the type of doping. The levels were measured by tunnelling in Mo and W dichalcogenides on substrates, while these sheets are free, and are themselves uncertain by 0.1 to 0.35 eV. With spin–orbit shifts added, HSE06's one-electron levels missed 21 measured depths by 0.30 eV on average (14% of the gap, against a mark of 10%), mostly by being shallower, and ordered 87% of clearly different pairs rightly. Its charge transition levels missed 12 by 0.29 eV (15%), the screened hybrid's by 0.27 (14%), and both ordered only 55% rightly. HSE06 had the measured type of doping in 24 of 26 cases, and the site, shape or spin in 10 of 14, some of them measured on thicker crystals, and two hosts' ionisation energies missed by 3% on average. Before doubtful measurements were set aside those were 25 of 29, 10 of 15 and, for three hosts, 6%. No formation energy was checked against a measurement. In r²SCAN+rVV10, and mostly in Mo and W dichalcogenides, a cell about twice as large moved formation energies and levels by 0.02 eV on average (under 1% of the mean energy or gap), though a shallow carrier's can move by 0.2. In that functional VASP repeated 49 formation energies to 0.02 eV on average (0.7% of their mean size), and 99 levels to under 0.01 eV (0.3% of the gap). In 59 cases from across this kind, a search with three times the starts found an HSE06 state that was over 0.1 eV lower (4% of a typical gap) at 10 of 195 charges, by up to 0.85 eV, though at none in a Mo or W dichalcogenide.", "definitions": "A defect counts as named while its guests stay near their sites and no other atom leaves its own by most of a bond. Other defects of the same atoms, such as swaps, weren't searched in full. Charge transition levels are thermodynamic, between the lowest shapes and spins found at each charge, and include the weakly screened energy of charging a sheet in vacuum. Of the band gaps, only the screened hybrid's and G₀W₀'s have that energy too, so a level just beyond another method's edge (a negative depth) can be inside a free sheet's gap. The screened hybrid's depths can be a few tenths of an eV too large, as its gap is mostly wider than G₀W₀'s and lacks spin–orbit coupling. A substrate or a dielectric would narrow the gap, and make donors and acceptors shallower. A carrier spreads over the cell if its mean weight on the outer half of the atoms is over 60% of that on all. A charge that is only such a carrier isn't counted, and a method that doesn't hold a charge has no value for its levels. A defect that is positive at mid-gap acts as a donor, and one that is negative as an acceptor, while a neutral one may still be a deep trap. There two charges are given where a level lies within 0.1 eV, and a neutral defect's spread carrier counts as given up. The screening length is 2π times the in-plane polarisability. One-electron levels are Kohn–Sham eigenvalues above that method's valence band, aligned by the far atoms with no charge correction. They're among the ten bands on either side of the last filled one, less those that spread over the cell. Without spin or spin–orbit coupling each holds two electrons. HSE06's solid reservoirs have r²SCAN+rVV10's cells, which are scaled to its own minimum unless they hold layers, chains or molecules. In a limit that is rich in one of the host's elements, the monolayer sets the other's, and no further compound is considered. A method in which the monolayer is unstable against its elements has no such limits. Heights count from the bent sheet, and nearest atoms are in Å from the defect's middle, with z along the normal. Moments are Hirshfeld's. A small v is a vacancy.", "notes": ["At the charge +2, r²SCAN+rVV10 didn't hold a further hole at the defect.", "At the charge +1, r²SCAN+rVV10 didn't hold a further hole at the defect.", "At the charge -1, r²SCAN+rVV10 didn't hold a further electron at the defect.", "At the charge -2, r²SCAN+rVV10 didn't hold a further electron at the defect."], "host_values": {"lattice_constants_Å": {"HSE06": [3.419], "r²SCAN+rVV10": [3.431], "rev-vdW-DF2": [3.437]}, "bonds_in_HSE06_Å": {"W–Se": [2.55]}, "band_gap_eV": {"HSE06": 1.49, "screened hybrid": 1.95, "r²SCAN+rVV10": 1.12, "rev-vdW-DF2": 1.09, "r²SCAN+rVV10 with spin–orbit coupling": 0.96}, "valence_band_from_the_vacuum_eV": {"HSE06": -5.59, "screened hybrid": -5.85, "r²SCAN+rVV10": -5.4, "rev-vdW-DF2": -5.42, "r²SCAN+rVV10 with spin–orbit coupling": -5.26}, "static_screening_length_in_r²SCAN+rVV10_Å": 47.7, "formation_energy_eV_per_formula_unit": {"HSE06": -1.8, "r²SCAN+rVV10": -1.48, "rev-vdW-DF2": -1.35}}, "formation_energy_when_neutral_eV": {"from α-S and solid Se (P3_121)": {"HSE06": -0.24, "r²SCAN+rVV10": -0.3, "rev-vdW-DF2": -0.36}, "on the two limits": "They are lower bounds, since a guest's own compounds with the host's elements may form first, which can raise them by several eV.", "W-rich, with S from α-S": {"HSE06": -1.14, "r²SCAN+rVV10": -1.05, "rev-vdW-DF2": -1.04}, "Se-rich, with S from α-S": {"HSE06": -0.24, "r²SCAN+rVV10": -0.3, "rev-vdW-DF2": -0.36}}, "charge_with_the_Fermi_level_at_mid_gap": {"HSE06": "0", "screened hybrid": "0", "r²SCAN+rVV10": "0", "rev-vdW-DF2": "0"}, "charges_stable_within_the_gap": {"HSE06": [0], "screened hybrid": [0]}, "charge_transition_levels": [], "agreement_of_the_methods": "HSE06, r²SCAN+rVV10 and rev-vdW-DF2 agree on the sign of the formation energy from the elements, and span 0.12 eV, or 33% of the largest. HSE06, screened hybrid, r²SCAN+rVV10 and rev-vdW-DF2 agree on its charge at mid-gap.", "states": [{"charge": 0, "method": "HSE06", "net_spin_μB": 0, "structure": "One S lies 0.17 Å inwards from a site of Se, with 3 W at 2.43 Å.", "Bader_charges_e": ["S -0.81"], "one_electron_levels_in_the_gap_eV": {"HSE06": [], "r²SCAN+rVV10 with spin–orbit coupling": []}, "nearest_atoms": ["S 0.00 0.00 1.43", "W 0.00 -1.94 -0.03", "W -1.68 0.97 -0.03", "W 1.68 0.97 -0.03", "Se 0.00 0.00 -1.69", "Se 1.70 -2.94 1.60", "Se 3.39 0.00 1.60", "Se -3.39 0.00 1.60", "Se -1.70 -2.94 1.60", "Se -1.70 2.94 1.60", "Se 1.70 2.94 1.60"]}], "run_times": ["r²SCAN+rVV10 single point in our DFT code (48 atoms): 34 s on 4 vCPUs (Intel Xeon).", "r²SCAN+rVV10 rough relaxations of the search, up to eight in turn, in our DFT code, 13 runs (48 atoms): 38 to 1,209 s each on 4 vCPUs (AMD EPYC 9755).", "relaxations with a learned potential, and not DFT (48 atoms): 4 s on one shared H100.", "r²SCAN+rVV10 single point in our DFT code, 3 runs (108 atoms): 76 to 84 s each on 16 vCPUs (AMD EPYC 9755, Intel Xeon, Intel Xeon 6975P-C).", "r²SCAN+rVV10 relaxation in our DFT code, 6 runs (108 atoms): 85 to 294 s each on 16 vCPUs (AMD EPYC 9755, Intel Xeon 6975P-C).", "HSE06 single point in our DFT code (108 atoms): 291 s on 16 vCPUs (AMD EPYC 9755).", "HSE06 relaxation in our DFT code (108 atoms): 17 s on one H100.", "HSE06 search for a lower electronic state in our DFT code (108 atoms): 51 s on one H100.", "r²SCAN+rVV10 search for a lower electronic state in our DFT code (108 atoms): 674 s on 16 vCPUs (AMD EPYC 9755).", "screened hybrid single point in our DFT code (108 atoms): 25 s on one H100.", "screened hybrid single point with a search for a lower electronic state in our DFT code (108 atoms): 46 s on one H100.", "rev-vdW-DF2 single point in our DFT code (108 atoms): 64 s on 16 vCPUs (Intel Xeon).", "rev-vdW-DF2 relaxation with a search for a lower electronic state in our DFT code (108 atoms): 95 s on 16 vCPUs (Intel Xeon 6975P-C).", "r²SCAN+rVV10 spin–orbit single point in our DFT code (108 atoms): 15 s on one H100.", "r²SCAN+rVV10 spin–orbit single point with a search for a lower electronic state in our DFT code (108 atoms): 21 s on one H100."]}